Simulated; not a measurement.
{"formula": "CdFe2I6Cl2", "space_group": "P-3", "property": "relaxed structure and formation energy", "method": {"name": "r²SCAN+U+rVV10 (U = 2.5 eV on Fe)", "program": "dft", "known_error": "On oxides and halides with a U in our tests, it missed measured formation enthalpies by 0.03 eV per atom and volumes by 2% on average. Its competing phases and elements may have used any of our builds. Put on one zero, their energies agreed within 0.13 meV per atom in nine of ten, but about one magnetic run in fifty ended in another state."}, "notes": ["A learned potential took the relaxation's first steps, and DFT finished it. No distortion of lower symmetry was looked for, except any that an order of spins or orbitals brings, so the crystal may be unstable against one.", "The values with spin–orbit coupling rest on a further run, with no atom moved and the spins started along c. All the others leave it out.", "The hull is built from a list of measured and predicted phases of these elements, in the same method. Most of those were relaxed by a learned potential and then loosely by DFT, which in a few left the potential's cell as it was.", "The energies of the metals with a U, and of O₂, F₂ and Cl₂, each have a shift that is fitted to measured formation enthalpies.", "The formation energy is relative to hcp Cd, Fe's fitted energy, solid I₂ and Cl₂'s fitted energy.", "Our list of phases has no other structure of this formula, so none was compared.", "Its gap is called direct or indirect in the zone of the magnetic cell, which is twice as large as the crystal's primitive cell and folds its bands.", "In our tests on five chlorides and bromides, the gap in r²SCAN with a U was up to 1.5 eV too narrow.", "With spin–orbit coupling a gap in r²SCAN+U+rVV10 is usually too narrow, so it needn't be nearer the real one than the gap without.", "r²SCAN+U+rVV10 can choose the wrong magnetic order, or give one to a crystal that really has none."], "caution": "Some of these results are doubtful; see the notes after them.", "values": {"formation_energy_eV_per_atom": -0.486, "energy_above_hull_meV_per_atom": 158, "band_gap_eV": 1.47, "gap_is_direct": false, "least_direct_gap_eV": 1.57, "density_g_per_cm3": 4.08, "volume_Å3_per_atom": 39.09, "magnetic_order": "antiferromagnetic", "kind_of_order_is_decided_in_this_method": true, "net_moment_μB_per_formula_unit": 0.0, "formation_energy_with_spin_orbit_eV_per_atom": -0.478, "band_gap_with_spin_orbit_eV": 1.29, "dimensions_of_bonding": 2, "is_polar": false, "nearest_neighbours_Å": {"Fe–Cl": 2.15, "Fe–I": 2.59, "Cd–I": 2.99}, "neighbours": {"Cd": "6 I at 2.99 Å [CdI₆ octahedron]", "Fe": "1 Cl at 2.15 Å and 3 I at 2.59 Å [FeClI₃ tetrahedron]", "I": "1 Fe at 2.59 Å and 1 Cd at 2.99 Å (Fe–I–Cd 123°)", "Cl": "1 Fe at 2.15 Å"}, "lowest_mixture_of_other_formulas": [{"formula": "CdI2", "space_group": "P6_3mc", "share_of_atoms": 0.273, "formation_energy_eV_per_atom": -0.71, "structure_is_from": "the Materials Project"}, {"formula": "FeCl2", "space_group": "C2/m", "share_of_atoms": 0.273, "formation_energy_eV_per_atom": -1.217, "structure_is_from": "the Materials Project"}, {"formula": "FeI2", "space_group": "C2/m", "share_of_atoms": 0.273, "formation_energy_eV_per_atom": -0.431, "structure_is_from": "the Materials Project"}, {"formula": "I2", "share_of_atoms": 0.182}], "energy_above_that_mixture_meV_per_atom": 158}, "structure": {"cell": {"a": 7.193, "c": 9.598}, "sites": [["Cd", "1a", 0, 0, 0], ["Fe", "2d", "1/3", "2/3", 0.271], ["I", "6g", 0.0102, 0.3394, 0.8157], ["Cl", "2d", "1/3", "2/3", 0.4949]], "relaxed_in": "r²SCAN+U+rVV10 (U = 2.5 eV on Fe)", "before_relaxation": {"source": "a calculated one from the Alexandria database", "space_group": "P-3", "cell": {"a": 7.343, "c": 10.053}, "sites": [["Cd", "1a", 0, 0, 0], ["Fe", "2d", "1/3", "2/3", 0.2607], ["I", "6g", 0.0007, 0.333, 0.8206], ["Cl", "2d", "1/3", "2/3", 0.4744]]}}, "notes_on_the_results": {"notes": ["Through its 6 I, Cd shares corners with 6 Fe. Through its 3 I and 1 Cl, Fe shares corners with 3 Cd.", "The strongest bonds, judged by their lengths, form layers, and the shortest contact between those is I–Cl at 3.87 Å.", "In its magnetic order, a distortion shifts atoms by up to 0.02 Å, which is averaged out in the structure that is given.", "Occupations of the d shells' natural orbitals, out of 1 for each spin, with U = 2.5 eV on Fe: Fe, majority 1.00 × 4, 0.99 and minority 0.30 × 2, 0.27, 0.12 × 2.", "Its band edges weren't searched for again with spin–orbit coupling, so its gap with that may be too wide."]}, "run_times": {"relaxation_and_ground_state": ["The learned potential PET-OMat, first guess at the structure, which DFT may not use (11 atoms): 11 s on 4 vCPUs (AMD EPYC).", "r²SCAN+U+rVV10 single point, 7 runs (spin-polarised): from 16 s (11 atoms, 18 k-points, light settings) to 34 s (11 atoms, 32 k-points, light settings) on 4 vCPUs (Intel Xeon), summing to 2.6 min.", "r²SCAN+U+rVV10 single point, 4 runs (22 atoms, 16 k-points, spin-polarised, light settings): 12 to 27 s each on 16 vCPUs (Intel Xeon), summing to 83 s.", "r²SCAN+U+rVV10 relaxation, 4 runs (spin-polarised): from 24 s (11 atoms, 24 k-points, 7 steps) to 2.6 min (22 atoms, 72 k-points, 4 steps) on 16 vCPUs (Intel Xeon), summing to 3.8 min.", "r²SCAN+U+rVV10 single point (11 atoms, 18 k-points, light settings): 29 s on 4 vCPUs (Intel Xeon).", "r²SCAN+U+rVV10 single point with band energies, 3 runs (22 atoms, spin-polarised): from 12 s (8 k-points, bands at 11 k-points) to 4.2 min (72 k-points, bands at 84 k-points) on 16 vCPUs, summing to 7.9 min.", "r²SCAN+U+rVV10+SOC single point with band energies (22 atoms, 8 k-points, bands at 11 k-points): 2.2 min on 16 vCPUs (Intel Xeon).", "Together these used 4.3 vCPU-hours."]}}